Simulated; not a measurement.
{"formula": "La8GaAl2", "space_group": "C2/m", "property": "orbital make-up of the electronic states", "method": {"name": "r²SCAN, with Löwdin's projections of the states", "program": "our DFT code", "known_error": "In our tests on 61 crystals, our DFT code and VASP agreed within 0.05 eV on a centre and 1 point on a share nine times in ten, but another choice of orbitals often changes a share by 10 to 60% of itself, and typically moves a centre by 0.1 eV, or by 0.3 for an early metal's d and 0.7 for a metal's p."}, "notes": ["Our DFT code projects the states on free atoms' orbitals, made orthogonal by Löwdin's method, and our own script averages over energy, so counts and shares are approximate.", "A shell's centre is the mean energy of the middle 80% of its filled states, over all its element's atoms, and its marks are the means around their 10% and 90% points. Its count includes its share of the bonds, so a formally empty shell has one too.", "Energies are from the Fermi level, and states are counted down to −12 eV, or −17 for La 5d, Ga 4s, Ga 4p and Al 3p. A shell may have gaps between its marks, so its centre is a mean and needn't be a level. Weight in a distant band can pull a mark far out, and the centre too.", "Densities of states are of both spins, and are converged to about 5%, except beside narrow peaks and in dips. Those at the Fermi level are averaged over about 0.1 eV, so beside a steep edge they take in its tail.", "The rest of the states lies in shells that aren't named, such as most elements' outer s, or in no orbital, as between the atoms. Most metals' empty p shells aren't projected on, so their neighbours' counts and shares take in part of that weight.", "The d shell of La is wide enough to take in part of the neighbours' states, so its weight in the filled states and at the Fermi level can be too high.", "The f shell of La is empty in the free atom, so its count is mixed in from other states, and its weight in the filled states and at the Fermi level depends much on the projection."], "structure": {"cell": {"a": 18.8, "b": 5.315, "c": 7.452, "beta": 111.97}, "sites": [["La", "4i", 0.0944, 0, 0.4494], ["La", "4i", 0.1563, 0, 0.9352], ["La", "4i", 0.2947, 0, 0.7144], ["La", "4i", 0.4958, 0, 0.2434], ["Ga", "2a", 0, 0, 0], ["Al", "4i", 0.3241, 0, 0.3028]], "relaxed_in": "r²SCAN", "starting_structure": "a calculated one from the Alexandria database"}, "values": {"filled_shells": {"La 5d": {"electrons_per_atom": 2.3, "centre_eV": -1.19, "lower_mark_eV": -3.6, "upper_mark_eV": -0.2}, "La 4f": {"electrons_per_atom": 0.1, "centre_eV": -0.82, "lower_mark_eV": -2.4, "upper_mark_eV": -0.1}, "Ga 4s": {"electrons_per_atom": 1.2, "centre_eV": -5.96, "lower_mark_eV": -6.1, "upper_mark_eV": -5.2}, "Ga 4p": {"electrons_per_atom": 2.1, "centre_eV": -1.46, "lower_mark_eV": -2.2, "upper_mark_eV": -0.5}, "Al 3p": {"electrons_per_atom": 2.1, "centre_eV": -1.37, "lower_mark_eV": -2.2, "upper_mark_eV": -0.5}}, "states_at_the_fermi_level_per_eV_per_atom": 0.94, "mean_states_per_eV_per_atom_in_ranges_from_the_fermi_level": {"−1.5 to 0 eV": 1.1, "−0.3 to 0 eV": 1.0, "0 to 0.3 eV": 0.98, "0 to 1.5 eV": 1.43}, "shares_at_the_fermi_level_percent": {"La 5d": 75, "La 4f": 8, "Al 3p": 5, "Ga 4p": 3, "the rest": 9}, "states_at_the_fermi_level_per_eV_per_atom_of_its_element": {"La 5d": 0.97, "La 4f": 0.1, "Ga 4s": 0.028, "Ga 4p": 0.32, "Al 3p": 0.26}}, "ground_state": {"method": "r²SCAN", "program": "our DFT code", "energy_above_hull_meV_per_atom": 34, "magnetic_order": "none"}, "notes_on_the_results": {"notes": ["Within 1.5 eV of the Fermi level the density of states, per eV and atom and averaged over about 0.1 eV, is highest (2.32) at the upper end of that range. Within 1.5 eV of the Fermi level it is lowest (0.94) at −0.10 eV."]}, "run_times": {"this_property": ["Our DFT code, r²SCAN single point with density of states (11 atoms, 245 k-points, 1,690-point k-mesh for the density of states): 94 s on 16 vCPUs (AMD EPYC)."]}}